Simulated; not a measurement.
{"formula": "Ba3Gd2MoO9", "space_group": "C2/c", "property": "electric field gradients and quadrupole couplings", "method": {"name": "r²SCAN", "program": "dft", "known_error": "In our tests on 74 crystals, none a known magnet or with a U, 83 quadrupole couplings lay typically 10% from the measured ones, but small ones can be far off, and in four salts with nearly degenerate d orbitals Fe's Mössbauer splittings were mostly 1.6 to 3 times too large."}, "notes": ["The gradients are for atoms at rest. Vzz is the tensor's principal value of largest size. A coupling is the size of eQVzz/h, for the isotope's tabulated quadrupole moment Q (Stone, IAEA, INDC(NDS)-0833, 2021). A site's number counts its element's sites in the structure's order.", "Spin–orbit coupling is left out, which can move the gradients at and beside Gd. In our tests it moved some heavy elements' by next to nothing, and Bi's in Bi₂Se₃ by over half.", "The gradient at Gd is less sure than the known error says: in our tests on three metals, Gd's was 0.4 to 1.6 times the measured one.", "The gradients are those of the magnetic state, whose order, uneven filling of the orbitals or slight distortion can give a site a gradient or an asymmetry that the structure's symmetry forbids. Where it makes a site's atoms differ, the largest is given. An NQR line leaves out the hyperfine field of that order, which would split it.", "The remaining notes are on the crystal's structure and ground state.", "The gap in r²SCAN is typically 20 to 30% too narrow, by our tests.", "r²SCAN can choose the wrong magnetic order, or give one to a crystal that really has none."], "caution": "Some of these results are doubtful; see the notes after them.", "structure": {"cell": {"a": 10.578, "b": 6.004, "c": 14.899, "beta": 90.75}, "sites": [["Ba", "4e", 0, 0.0054, 0.25], ["Ba", "8f", 0.1652, 0.5, 0.4158], ["Gd", "8f", 0.1685, 0.4964, 0.6669], ["Mo", "4a", 0, 0, 0], ["O", "4e", 0, 0.4871, 0.25], ["O", "8f", 0.0634, 0.2634, 0.5591], ["O", "8f", 0.0913, 0.1883, 0.0838], ["O", "8f", 0.1467, -0.0012, 0.9234], ["O", "8f", 0.2274, 0.1816, 0.729]], "relaxed_in": "r²SCAN", "starting_structure": "a guess, made by putting other elements into another crystal's structure, and relaxing or resizing it with learned potentials"}, "values": {"sites": {"Ba1": {"Vzz_1e21_V_per_m2": -10.4, "asymmetry": 0.28, "isotope": "137Ba", "quadrupole_coupling_size_MHz": 59.4, "highest_NQR_line_MHz": 30.1}, "Ba2": {"Vzz_1e21_V_per_m2": -10.0, "asymmetry": 0.29, "isotope": "137Ba", "quadrupole_coupling_size_MHz": 57.3, "highest_NQR_line_MHz": 29.0}, "Gd": {"Vzz_1e21_V_per_m2": 2.23, "asymmetry": 0.11, "isotope": "155Gd", "quadrupole_coupling_size_MHz": 68.3, "highest_NQR_line_MHz": 34.2}, "Mo": {"Vzz_1e21_V_per_m2": 1.92, "asymmetry": 0.77, "isotope": "95Mo", "quadrupole_coupling_size_MHz": 1.02, "highest_NQR_line_MHz": 0.281}, "O1": {"Vzz_1e21_V_per_m2": -3.68, "asymmetry": 0.16, "Vzz_axis": "towards a neighbouring Gd", "isotope": "17O", "quadrupole_coupling_size_MHz": 2.28, "highest_NQR_line_MHz": 0.681}, "O2": {"Vzz_1e21_V_per_m2": -0.76, "asymmetry": 0.45, "Vzz_axis": "at 74° to its shortest bond (to Mo)", "isotope": "17O", "quadrupole_coupling_size_MHz": 0.471, "highest_NQR_line_MHz": 0.136}, "O3": {"Vzz_1e21_V_per_m2": -0.6, "asymmetry": 0.92, "Vzz_axis": "at 89° to its shortest bond (to Mo)", "isotope": "17O", "quadrupole_coupling_size_MHz": 0.374, "highest_NQR_line_MHz": 0.1}, "O4": {"Vzz_1e21_V_per_m2": 0.3, "asymmetry": 0.68, "Vzz_axis": "along a", "isotope": "17O", "quadrupole_coupling_size_MHz": 0.187, "highest_NQR_line_MHz": 0.052}, "O5": {"Vzz_1e21_V_per_m2": -2.37, "asymmetry": 0.32, "Vzz_axis": "at 14° to its shortest bond (to Gd)", "isotope": "17O", "quadrupole_coupling_size_MHz": 1.47, "highest_NQR_line_MHz": 0.432}}}, "ground_state": {"method": "r²SCAN", "program": "dft", "energy_above_hull_meV_per_atom": 1, "magnetic_order": "antiferromagnetic", "kind_of_order_is_decided_in_this_method": false}, "notes_on_the_results": {"notes": ["By Löwdin's projections, O1's p orbital along the axis of Vzz holds 1.67 electrons, and the two across it 1.65 each on average; O2's p orbital along the axis of Vzz holds 1.65 electrons, and the two across it 1.63 each on average; O5's p orbital along the axis of Vzz holds 1.66 electrons, and the two across it 1.65 each on average. These counts move charge from anions to cations, so they compare only between sites with like neighbours, and to about 0.03 electron. In our tests an imbalance of under 0.2 electron followed the gradient poorly.", "Where the asymmetry is near 1, Vzz's sign and axis say little.", "The remaining notes are on the crystal's structure and ground state.", "The magnetic order is undecided, since the lowest states are too close to rank with confidence.", "The gap depends on the order: in r²SCAN and on the same k-points, another state, with a net moment of 7.0 μB per formula unit, has a gap that is 0.17 eV narrower."]}, "run_times": {"this_property": ["r²SCAN single point with electric field gradients (30 atoms, 72 k-points, spin-polarised): 2.7 min on 16 vCPUs (Intel Xeon).", "r²SCAN single point (30 atoms, 72 k-points, spin-polarised): 2.2 min on 16 vCPUs (Intel Xeon).", "Together these used 79 vCPU-minutes."]}}